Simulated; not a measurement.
{"material": "amorphous Si₇₀Mg₃₀ oxynitride with 60% N", "nominal_atomic_percent": {"Mg": 13.0, "N": 34.0, "O": 22.67, "Si": 30.33}, "how_its_cells_were_made": "The learned potential PET-MAD-S 1.6 cooled 6 melts of about 100 atoms (starting temperature 3800 to 4200 K) at 84 to 93 K/ps, with its pressure corrected to DFT's, to 45% of their starting temperature, and then to 300 K in a few ps. VASP, in r²SCAN+rVV10 without spin, then relaxed each glass's atoms and volume at 0 K. Springs kept the hot anions from pairing. So fast a quench leaves more disorder than a real glass has, and the composition may really crystallise or unmix.", "cell": "Number 5 of 6. One cell's values scatter about the glass's.", "atoms_in_the_cell": {"Mg": 13, "N": 34, "O": 24, "Si": 31}, "structure": {"method": "A learned potential's quench, last relaxed in r²SCAN+rVV10 by our DFT code.", "cubic_cell_side_angstrom": 10.427, "positions_angstrom": {"Mg": [[10.32, 4.21, 7.54], [6.72, 1.0, 4.1], [3.72, 5.32, 0.61], [7.33, 4.38, 6.06], [5.64, 1.11, 7.19], [4.4, 3.3, 8.27], [8.11, 10.09, 0.49], [1.64, 2.45, 5.68], [9.91, 7.99, 1.15], [9.55, 7.15, 6.79], [2.77, 7.26, 3.56], [0.98, 9.1, 5.56], [3.65, 3.57, 2.79]], "N": [[10.07, 1.89, 5.88], [2.09, 9.73, 9.34], [7.47, 0.86, 6.13], [0.5, 0.97, 3.17], [10.17, 3.24, 1.23], [1.36, 9.38, 1.26], [4.33, 9.16, 5.13], [9.17, 5.3, 5.27], [1.73, 7.28, 9.5], [6.67, 5.98, 4.25], [5.61, 10.28, 2.75], [8.41, 3.26, 7.66], [5.51, 9.95, 8.37], [1.08, 4.25, 9.29], [4.37, 8.49, 0.26], [2.24, 4.12, 1.33], [0.23, 8.86, 7.41], [10.37, 5.93, 0.82], [5.37, 7.42, 7.24], [3.58, 3.66, 4.88], [1.39, 4.56, 6.0], [5.01, 5.96, 9.75], [7.06, 8.96, 4.5], [9.38, 9.75, 4.8], [8.65, 1.86, 3.33], [3.89, 5.03, 7.44], [8.0, 8.74, 7.32], [6.41, 3.08, 4.14], [6.05, 2.97, 9.46], [8.36, 4.7, 2.57], [9.69, 9.22, 9.9], [3.12, 0.59, 3.09], [1.39, 1.57, 10.22], [3.95, 0.62, 0.25]], "O": [[2.2, 0.52, 5.63], [8.58, 9.19, 2.08], [4.77, 1.26, 5.19], [6.4, 0.5, 0.25], [5.63, 3.05, 6.67], [1.74, 8.9, 3.79], [4.89, 2.29, 1.72], [7.31, 2.66, 1.42], [3.45, 6.53, 5.33], [6.79, 8.05, 9.63], [9.98, 6.09, 8.32], [6.71, 5.17, 7.91], [8.23, 4.6, 10.12], [9.66, 0.78, 0.85], [3.42, 1.67, 8.2], [4.78, 7.61, 3.2], [0.62, 7.13, 5.47], [4.65, 5.18, 2.36], [2.44, 6.84, 1.55], [6.45, 6.88, 1.51], [2.73, 8.34, 7.04], [9.06, 7.22, 3.39], [9.14, 0.68, 8.2], [1.14, 5.64, 3.44]], "Si": [[9.76, 1.05, 4.47], [2.77, 0.91, 9.46], [5.73, 6.25, 2.9], [9.15, 4.61, 1.04], [1.64, 10.16, 2.79], [6.4, 8.55, 8.07], [3.09, 4.95, 5.97], [5.08, 9.98, 9.99], [4.04, 7.85, 6.23], [8.29, 5.83, 3.89], [2.54, 8.36, 0.25], [1.16, 3.24, 0.2], [7.91, 9.69, 5.84], [0.53, 10.4, 0.02], [3.52, 0.23, 4.79], [5.17, 5.9, 8.08], [1.63, 8.5, 8.24], [8.53, 8.76, 3.6], [1.36, 5.53, 1.82], [5.47, 8.98, 3.81], [7.37, 3.93, 8.87], [8.76, 1.74, 6.98], [9.87, 1.8, 2.08], [4.37, 0.7, 1.96], [5.65, 7.26, 0.13], [5.08, 2.94, 5.16], [9.39, 9.49, 8.28], [0.64, 5.89, 9.5], [0.44, 5.59, 5.03], [7.58, 3.21, 2.96], [6.09, 2.17, 0.49]]}}, "density": {"method": "The volume that VASP's r²SCAN+rVV10 gave after the learned potential's quench.", "known_error": "It was 4% from the measured density (root mean square) in 45 oxide glasses and dense films.", "g_per_cm3": 3.0}, "thermal_conductivity": {"method": "Calculated by the harmonic theory of Allen and Feldman, in r²SCAN+rVV10 without spin, by our plane-wave PAW DFT code. That relaxed the cell's atoms again at its volume, to 0.003 eV/Å, and found its force constants by perturbation theory, at 500 eV and Γ. They were interpolated to 4×4×4 wavevectors, with the long-ranged forces of the Born charges. A mode's diffusivity sums its couplings to the others by the heat flux, and we gave that sum's delta function a Gaussian's standard deviation of 1.6 meV, which is four spacings of the lower half of the modes. The modes have Bose–Einstein statistics, and the structure is frozen at every temperature. Anharmonicity, the long free paths of sound waves, any electrons' heat and a film's interfaces are left out.", "known_error": "It usually reads low, and it failed its check on films. For about 55 bulk oxide glasses at room temperature, it gave a median 0.8 of the measured value, and 0.65 to 1.1 for eight in ten. About a quarter of those were measured as diffusivities, which we multiplied by our own heat capacities. For 19 oxide and nitride films the median was 0.8 too, but that range was 0.5 to 1.6, and it predicted the changes between one laboratory's films no better than assuming none. In–Zn and In–Ga–Zn oxides read 0.45 to 0.75, and no oxide of Hf or Zr could be checked. Other temperatures are nearly unchecked, and the cold values can be much lower still, as Si₃N₄'s was at 100 K.", "cautions": ["Some of these results are doubtful; see the notes after them."], "at_300_k_w_per_m_k": 1.3, "along_x_y_and_z_at_300_k_w_per_m_k": [1.19, 1.29, 1.42], "by_temperature_w_per_m_k": {"100 K": 0.507, "150 K": 0.8, "200 K": 1.02, "250 K": 1.18, "300 K": 1.3, "400 K": 1.46, "500 K": 1.56, "600 K": 1.62}, "notes_on_the_results": {"cautions": ["In this cell, halving or doubling the Gaussian changes the value at 100 K by 12%."]}}, "dielectric_response": {"method": "Perturbation theory in r²SCAN+rVV10 by our DFT code, on a shifted 2×2×2 mesh, with the ions' part from the harmonic modes at Γ. One soft mode can dominate that part in a cell.", "known_error": "These weren't themselves checked against measurements. In 356 oxide cells both constants were a median 2% above those of a method in VASP, whose static constant erred by about 25% against measured oxides. That one was 1.6 to 1.8 times too high for five of nine films with much La or Zr, and only 0.4 to 0.6 of the four highest measured constants, those of Nb₂O₅, SrTa₂O₆, LaLuO₃ and a bismuth borate.", "electronic_dielectric_constant": 3.48, "static_dielectric_constant": 9.13, "mean_born_charges_e": {"Mg": 2.11, "N": -2.3, "O": -1.99, "Si": 3.17}}, "run_times": ["r²SCAN+rVV10 relaxation, perturbation theory with a field and Allen–Feldman sums in our DFT code (102 atoms): 444 s on 16 vCPUs (AMD EPYC)."]}